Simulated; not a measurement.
{"formula": "TbAg3(CN)6·3H2O", "space_group": "P6_3/mcm", "property": "refractive index and optical absorption", "method": {"name": "r²SCAN+rVV10 by independent particles, moved to HSE06's gap, without excitons, local fields, phonons or spin–orbit coupling", "program": "our DFT code", "known_error": "We have no test with 4f electrons held in the core, and in our tests on 54 other crystals with direct gaps over 1.2 eV, it missed the refractive index measured below the gap by 3% on average."}, "notes": ["The 4f electrons of Tb are held in the core, so every transition from or to them is missing, and the real crystal can absorb light below these onsets.", "The onsets share the error of HSE06's gap. In our tests on 80 compounds of Cu or Ag, HSE06 missed the measured gap by 0.35 eV on average, and was usually too narrow.", "The remaining notes are on the crystal's structure and ground state.", "Tb is calculated as trivalent, with its 4f electrons held in the core, so their moment and levels are left out. Its PAW file is pslibrary's, regenerated with an added f projector that was set by agreement with VASP.", "Tb's filled 4f level can really lie above the anions' bands, and narrow the gap greatly.", "r²SCAN+rVV10 puts Cu's and Ag's filled d levels too high, so such a compound's gap is typically 0.6 to 1.1 eV too narrow, and can close."], "caution": "The crystal's structure or ground state is in some doubt; see the notes after the results.", "values": {"refractive_index_at_long_wavelengths": 1.88, "electronic_permittivity": 3.52, "refractive_index_at_589_nm": 1.96, "refractive_index_at_589_nm_by_polarisation": {"across c": 1.95, "along c": 1.99}, "birefringence_at_long_wavelengths": 0.105, "birefringence_at_589_nm": 0.049, "abbe_number": 12, "onset_of_direct_absorption_at_1_per_μm_eV": 3.19, "onset_above_band_gap_eV": 0.02, "onset_of_direct_absorption_at_10_per_μm_eV": 3.25, "direct_absorption_at_589_nm_per_μm": 0, "efficiency_of_an_ideal_solar_cell_0.5_μm_thick_by_direct_absorption_percent": 2.9}, "structure": {"cell": {"a": 6.311, "c": 18.861}, "sites": [["Ag", "6f", 0.5, 0, 0], ["Tb", "2a", 0, 0, 0.25], ["C", "12k", 0.3506, 0, 0.0961], ["O", "6g", 0.6261, 0, 0.25], ["N", "12k", 0.2669, 0, 0.1509], ["H", "12k", 0.4659, 0, 0.7088]], "relaxed_in": "r²SCAN+rVV10", "starting_structure": "a measured one from the Crystallography Open Database"}, "ground_state": {"method": "r²SCAN+rVV10", "program": "our DFT code", "energy_above_hull_meV_per_atom": 321, "magnetic_order_without_4f_moments": "none"}, "notes_on_the_results": {"notes": ["Every transition is moved up by 0.77 eV, which makes the least direct gap 3.17 eV, as in HSE06. That is also its band gap.", "The transition across r²SCAN+rVV10's least direct gap, at Γ, is forbidden or nearly so: its Kane energy 2|p|²/m is under 0.01 eV. The first transition at that point whose mean Kane energy is 1 eV or more lies 0.05 eV higher. But absorption is strong just above that gap, so the transition across the least direct gap doesn't describe the edge.", "Some polarisation reaches 1 per μm at 3.18 eV, and at 3.79 eV all of them do, a spread of 0.61 eV. By axis, it is first reached at 3.18 eV across c and 3.79 eV along c.", "Up to 10 eV, the mean ε₂, smoothed by 0.1 eV, has peaks of 3.6 at 3.9 eV, 2.7 at 6.9 eV, 3.2 at 9.0 eV and 3.4 at 9.8 eV.", "Sunlight (AM1.5G) offers 1.1 mA/cm² above the band gap of 3.17 eV, of which a film 500 nm thick on a mirror, with no reflection at its front, absorbs 1.1. With only the radiative loss of a perfect absorber with that gap, a film's efficiency would be 2.9%.", "The remaining notes are on the crystal's structure and ground state.", "Its volume ends 8% smaller than in the measured structure from which it began."]}, "run_times": {"this_property": ["Our DFT code, HSE06 single point with band energies (50 atoms, 32 k-points, bands at 3 k-points): 4.8 min on 32 vCPUs (AMD EPYC).", "Our DFT code, r²SCAN+rVV10 single point with independent-particle optics (50 atoms, 50 k-points, 298 bands, k·p interpolation between the k-points): 55 s on 16 vCPUs (AMD EPYC).", "Our DFT code, r²SCAN+rVV10 single point with independent-particle optics (50 atoms, 50 k-points, 1 k-point for the optics, 79 empty bands): 28 s on 16 vCPUs (AMD EPYC).", "Together these used 3.0 vCPU-hours."]}}